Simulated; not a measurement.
{"formula": "MgHfCoRh", "space_group": "F-43m", "property": "optical response and colour of a metal", "method": {"name": "r²SCAN", "program": "dft", "known_error": "In our tests on 21 metals, its reflectance near 633 nm missed the measured one by 4 percentage points in the median, but by 19 to 28 in copper, TiN and AuAl₂, and in an earlier test by 38 in VN."}, "notes": ["The spectrum is that of independent particles, without local fields or spin–orbit coupling. The free electrons' damping isn't calculated, but taken as 0.1 eV. The transitions between bands are smeared by 0.1 eV, and their lifetimes, which would smooth peaks and dips, are left out.", "A reflectance is a flat surface's at normal incidence, and the colour is that of its mirror reflection in daylight. They and ε are means over polarisations. The film is free-standing and has that mean ε, and the sunlight is AM1.5G. The sphere is far smaller than the wavelength, and a value for a range is a mean over photon energy. The dip is the lowest clear local minimum from 390 to 750 nm, and its place is only rough.", "These are the figures of the magnetic order that is given, and can change much with that order. The plasma energy and colour can be far off if the moments are false. Its magnetic order, with its orbitals, has less symmetry than the structure, and so adds to any difference between polarisations. Domains, or warmth, would average that part out.", "The lowest plasmon is taken as the first energy at which ε₁ rises through zero with an ε₂ under 2, or under 5 if that zero is sharp. The strongest peak of energy loss can lie far higher. Over 8 eV ε₁ often grazes zero, so the plasmon can be many eV wide, and another zero could have counted. Its energy hasn't been tested against measurement.", "The remaining notes are on the crystal's structure and ground state.", "r²SCAN puts the magnetic metals Cr, Fe and Co too low in energy beside many of their compounds, so one that has been made can seem unstable, most of all where that element is among its competing phases.", "A non-collinear magnetic order, of which none was calculated, may be lower.", "r²SCAN can give a metal moments that are too large, or that the real one lacks, and can choose the wrong order."], "caution": "The crystal's structure or ground state is in some doubt; see the notes after the results.", "values": {"unscreened_plasma_energy_of_free_electrons_eV": 4.02, "polarisation_of_plasmon_and_onset": "in the direction in which the crystal conducts best", "lowest_plasmon_eV": 14.74, "interband_onset_eV": null, "reflectance_percent": {"450 nm": 42, "550 nm": 52, "633 nm": 53, "650 nm": 53}, "permittivity_at_633_nm": {"ε1": 1.3, "ε2": 21}, "dip_in_reflectance": {"wavelength_nm": 410, "reflectance_percent": 39}, "interband_ε2": {"0.5 eV": 40, "0.75 eV": 29, "1 eV": 22, "1.25 eV": 21, "1.5 eV": 22, "2 eV": 20, "3 eV": 11, "5 eV": 10}, "colour_CIELAB": {"L*": 77, "a*": 0, "b*": 10, "C*": 10}, "sunlight_absorbed_by_an_opaque_piece_percent": 46, "daylight_through_a_10_nm_film_percent": 27, "width_of_hyperbolic_range_eV": null, "absorption_of_a_small_sphere_in_water_um2_per_um3": {"400 to 700 nm": 16, "700 to 1350 nm": 6.0}, "mean_interband_ε2_from_800_to_2500_nm": 26}, "structure": {"cell": {"a": 6.256}, "sites": [["Mg", "4a", 0, 0, 0], ["Hf", "4b", 0.5, 0.5, 0.5], ["Co", "4c", 0.25, 0.25, 0.25], ["Rh", "4d", 0.75, 0.75, 0.75]], "relaxed_in": "r²SCAN", "starting_structure": "a calculated one from the Alexandria database"}, "ground_state": {"method": "r²SCAN", "program": "dft", "energy_above_hull_meV_per_atom": 71, "magnetic_order": "antiferromagnetic"}, "notes_on_the_results": {"notes": ["The free electrons' plasma energy is 4.02 eV (4.2 at 7° from a, 4.2 at 7° from b and 3.7 along c). The plasmon is given for light polarised in the direction in which the crystal conducts best. That polarisation's ε₁ first rises through zero at 1.06 eV, but with an ε₂ of 21 that is too damped to count as a plasmon. The lowest zero that is sharp, or has little loss, is the plasmon at 14.74 eV.", "Up to 8 eV, the mean ε₂ of the transitions between bands has a local peak of 15 at 3.9 eV. For light polarised in the direction in which the crystal conducts best, the ε₂ of the transitions between bands is already over 1 at 0.3 eV, the lowest energy that is looked at, so no onset is given. A clear window, in which it stays under 1 just above the plasmon, is looked for only where the plasmon lies under 5 eV.", "At 633 nm, depending on the polarisation, the reflectance runs from 53 to 55%, a contrast of 2 points.", "The absorption of a small sphere of it in water has no strong, clear peak between 0.5 and 5 eV, but rises to 53 μm² per μm³ by 5 eV. The sphere's plasmon needs ε₁ near −3.5 and a small ε₂.", "From 1.07 eV to 1.24 eV, ε₁ is negative for one polarisation and positive for another, and that is the widest of several such stretches. But to count as hyperbolic it has to be larger in size than ε₂ in both, and no such range is 0.05 eV wide. Within that stretch it comes nearest at 1.15 eV, where ε is −3.0 + 22i along c and 3.2 + 22i along b.", "The order of its spins splits polarisations that the structure makes alike, so its contrast between polarisations and any hyperbolic range may owe something to that order, and aren't given as values.", "The remaining notes are on the crystal's structure and ground state.", "In its magnetic order, a distortion strains the crystal by up to 0.5%, which is averaged out in the structure that is given."]}, "run_times": {"this_property": ["r²SCAN single point with independent-particle optics (8 atoms, 1,728 k-points, 139 bands, k·p interpolation between the k-points, spin-polarised): 15 min on 16 vCPUs (Intel Xeon)."]}}